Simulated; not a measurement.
{"formula": "KCuMnCl6", "space_group": "C2", "property": "Bader charges", "method": {"name": "r²SCAN+U+rVV10 (U = 3 eV on Cu and 1.7 eV on Mn), with Bader's analysis of the density", "program": "our DFT code", "known_error": "In our tests on over 100 crystals, our DFT code's and VASP's mean charges of an element differed by 0.01 e in the median, and by about 0.3 e at most, in perchlorates, where our DFT code's match a calculation with all the electrons."}, "notes": ["Sites are numbered by element in the order of the structure's list, and are given only where an element's atoms differ by 0.05 e or more.", "A Bader charge is not an oxidation state: in a salt it's usually smaller, and in an alloy it also counts how the atoms share the space.", "Our own script averages the atoms' charges, and gives any maximum of the density on a bond between two like atoms of a non-metal or metalloid to those atoms.", "The remaining notes are on the crystal's structure and ground state.", "In our tests on five chlorides and bromides, the gap in r²SCAN with a U was up to 1.5 eV too narrow.", "r²SCAN+U+rVV10 can choose the wrong magnetic order, or give one to a crystal that really has none.", "Where Cu is beyond divalent, the gap and the moments can be false: r²SCAN with a U gave both to LaCuO₃, whose films are paramagnetic metals (Wang et al., arXiv:2504.07369, 2025)."], "caution": "The crystal's structure or ground state is in some doubt; see the notes after the results.", "values": {"mean_charges_e": {"K": 0.87, "Cu": 1.03, "Mn": 1.61, "Cl": -0.59}, "charges_of_unlike_sites_e": {"Cl1": -0.54, "Cl2": -0.6, "Cl3": -0.62}, "mean_basin_volumes_Å3": {"K": 21.4, "Cu": 10.9, "Mn": 9.6, "Cl": 30.8}}, "structure": {"cell": {"a": 6.749, "b": 10.254, "c": 6.75, "beta": 96.17}, "sites": [["K", "2a", 0, 0, 0], ["Cu", "2b", 0, 0.6864, 0.5], ["Mn", "2b", 0, 0.345, 0.5], ["Cl", "4c", 0.1168, 0.5162, 0.7093], ["Cl", "4c", 0.1626, 0.1988, 0.7124], ["Cl", "4c", 0.1804, 0.8332, 0.6933]], "relaxed_in": "r²SCAN+U+rVV10 (U = 3 eV on Cu and 1.7 eV on Mn)", "starting_structure": "a calculated one from the Alexandria database"}, "ground_state": {"method": "r²SCAN+U+rVV10", "program": "our DFT code", "energy_above_hull_meV_per_atom": 45, "magnetic_order": "ferromagnetic", "kind_of_order_is_decided_in_this_method": false}, "notes_on_the_results": {"notes": ["The basins leave out 2% of the cell, where the density is under 0.001 electrons per bohr³.", "The remaining notes are on the crystal's structure and ground state.", "The magnetic order is undecided, since the lowest states are too close to rank with confidence."]}, "run_times": {"this_property": ["Our DFT code, r²SCAN+U+rVV10 single point with Bader charges (9 atoms, 192 k-points, spin-polarised): 73 s on 16 vCPUs (Intel Xeon)."]}}